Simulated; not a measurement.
{"series": "A metal's adatom takes a ligand from the terrace and desorbs (the metal and its face: Nb on Nb(110); the element that it takes: F; the atoms of that element that it already has: 0; the atoms of that element on the cell's terrace: 1)", "what_changes": "its other ligands, which are O atoms", "about": "These values are gathered from the members' own records, and the series may have further members that aren't given here. A pair of members is compared in the methods that have both. The methods disagree on it if two put it in opposite orders, each by more than any stated margin, and it's otherwise too close to tell if one is within that margin. Signs are counted likewise. A percentage is null where the mean size is within the margin. Agreement between methods doesn't show that they're right.", "quantities": [{"quantity": "the barrier to the ligand's uptake, from the lowest earlier minimum, in eV", "methods_and_checks": ["Plane-wave PAW DFT on slabs in the DFT code, with no zero-point terms. A learned potential proposed the structures, r²SCAN+rVV10 converged them, and any other method is a single point on those. This sort of step hasn't been checked against measurements. In a related check of 14 measured bonds of H, O, Cl and I atoms to metals, r²SCAN+rVV10 overbound by a mean 12% (28% in the four with a halogen), where RPBE erred by 5%. RPBE has no dispersion term, so can put a state that dispersion binds, as it does a large adsorbed molecule, far too high. The methods' agreement is therefore also counted without it. Each member's path starts from just one arrangement. So a difference of several tenths of an eV, or as much as a barrier itself, may only reflect the side from which the ligand comes, or a missed path."], "members": [{"member": "0", "note": "Its own record lists a doubt. The barrier counts from before a move of 3.3 Å to the path's start, whose own saddle wasn't located. Its path ends 0.18 eV above the lowest adsorbed product found. ", "r²SCAN+rVV10": 0.52, "rev-vdW-DF2": 0.48, "RPBE": 0.51}, {"member": "1", "note": "Its own record lists a doubt. It counts from a form of the surface 0.12 eV below the prepared one.", "r²SCAN+rVV10": 0.46, "rev-vdW-DF2": 0.36, "RPBE": 0.31}], "agreement": {"margin": 0.03, "all methods but RPBE": {"on_each_member's_sign": {"agree": 2, "disagree": 0}, "on_each_pair's_order": {"agree": 1, "disagree": 0}}, "all methods": {"on_each_member's_sign": {"agree": 2, "disagree": 0}, "on_each_pair's_order": {"agree": 1, "disagree": 0}}, "rev-vdW-DF2 against r²SCAN+rVV10": {"on_each_member's_sign": {"agree": 2, "disagree": 0}, "on_each_pair's_order": {"agree": 1, "disagree": 0}, "mean_difference": -0.07, "mean_absolute_difference_as_percent_of_the_mean_size": 14.3, "mean_absolute_difference_in_changes_between_members_as_percent_of_their_mean_size": 100.0}, "RPBE against r²SCAN+rVV10": {"on_each_member's_sign": {"agree": 2, "disagree": 0}, "on_each_pair's_order": {"agree": 1, "disagree": 0}, "mean_difference": -0.08, "mean_absolute_difference_as_percent_of_the_mean_size": 16.3, "mean_absolute_difference_in_changes_between_members_as_percent_of_their_mean_size": 233.3}}}, {"quantity": "the reaction energy of the ligand's uptake, to the lowest adsorbed product found, in eV", "methods_and_checks": ["Plane-wave PAW DFT on slabs in the DFT code, with no zero-point terms. A learned potential proposed the structures, r²SCAN+rVV10 converged them, and any other method is a single point on those. This sort of step hasn't been checked against measurements. In a related check of 14 measured bonds of H, O, Cl and I atoms to metals, r²SCAN+rVV10 overbound by a mean 12% (28% in the four with a halogen), where RPBE erred by 5%. RPBE has no dispersion term, so can put a state that dispersion binds, as it does a large adsorbed molecule, far too high. The methods' agreement is therefore also counted without it."], "members": [{"member": "0", "note": "Its own record lists a doubt.", "r²SCAN+rVV10": 0.3, "rev-vdW-DF2": 0.14, "RPBE": 0.05}, {"member": "1", "note": "Its own record lists a doubt. It counts from a form of the surface 0.12 eV below the prepared one.", "r²SCAN+rVV10": -0.02, "rev-vdW-DF2": -0.15, "RPBE": -0.22}], "agreement": {"margin": 0.03, "all methods but RPBE": {"on_each_member's_sign": {"agree": 1, "disagree": 0, "too_close_to_tell": 1}, "on_each_pair's_order": {"agree": 1, "disagree": 0}}, "all methods": {"on_each_member's_sign": {"agree": 1, "disagree": 0, "too_close_to_tell": 1}, "on_each_pair's_order": {"agree": 1, "disagree": 0}}, "rev-vdW-DF2 against r²SCAN+rVV10": {"on_each_member's_sign": {"agree": 1, "disagree": 0, "too_close_to_tell": 1}, "on_each_pair's_order": {"agree": 1, "disagree": 0}, "mean_difference": -0.145, "mean_absolute_difference_as_percent_of_the_mean_size": 90.6, "mean_absolute_difference_in_changes_between_members_as_percent_of_their_mean_size": 9.4}, "RPBE against r²SCAN+rVV10": {"on_each_member's_sign": {"agree": 1, "disagree": 0, "too_close_to_tell": 1}, "on_each_pair's_order": {"agree": 1, "disagree": 0}, "mean_difference": -0.225, "mean_absolute_difference_as_percent_of_the_mean_size": 140.6, "mean_absolute_difference_in_changes_between_members_as_percent_of_their_mean_size": 15.6}}}, {"quantity": "the desorption energy of the lowest adsorbed product found, in eV", "methods_and_checks": ["Plane-wave PAW DFT on slabs in the DFT code, with no zero-point terms. A learned potential proposed the structures, r²SCAN+rVV10 converged them, and any other method is a single point on those. This sort of step hasn't been checked against measurements. In a related check of 14 measured bonds of H, O, Cl and I atoms to metals, r²SCAN+rVV10 overbound by a mean 12% (28% in the four with a halogen), where RPBE erred by 5%. RPBE has no dispersion term, so can put a state that dispersion binds, as it does a large adsorbed molecule, far too high. The methods' agreement is therefore also counted without it."], "members": [{"member": "0", "note": "Its own record lists a doubt.", "r²SCAN+rVV10": 5.07, "rev-vdW-DF2": 5.33, "RPBE": 4.36}, {"member": "1", "note": "Its own record lists a doubt.", "r²SCAN+rVV10": 5.59, "rev-vdW-DF2": 5.32, "RPBE": 4.07}], "agreement": {"margin": 0.03, "all methods but RPBE": {"on_each_member's_sign": {"agree": 2, "disagree": 0}, "on_each_pair's_order": {"agree": 0, "disagree": 0, "too_close_to_tell": 1}}, "all methods": {"on_each_member's_sign": {"agree": 2, "disagree": 0}, "on_each_pair's_order": {"agree": 0, "disagree": 1}}, "rev-vdW-DF2 against r²SCAN+rVV10": {"on_each_member's_sign": {"agree": 2, "disagree": 0}, "on_each_pair's_order": {"agree": 0, "disagree": 0, "too_close_to_tell": 1}, "mean_difference": -0.005, "mean_absolute_difference_as_percent_of_the_mean_size": 5.0, "mean_absolute_difference_in_changes_between_members_as_percent_of_their_mean_size": 101.9}, "RPBE against r²SCAN+rVV10": {"on_each_member's_sign": {"agree": 2, "disagree": 0}, "on_each_pair's_order": {"agree": 0, "disagree": 1}, "mean_difference": -1.11, "mean_absolute_difference_as_percent_of_the_mean_size": 20.9, "mean_absolute_difference_in_changes_between_members_as_percent_of_their_mean_size": 155.8}}}, {"quantity": "the reaction energy, to the product in the gas, in eV", "methods_and_checks": ["Plane-wave PAW DFT on slabs in the DFT code, with no zero-point terms. A learned potential proposed the structures, r²SCAN+rVV10 converged them, and any other method is a single point on those. This sort of step hasn't been checked against measurements. In a related check of 14 measured bonds of H, O, Cl and I atoms to metals, r²SCAN+rVV10 overbound by a mean 12% (28% in the four with a halogen), where RPBE erred by 5%. RPBE has no dispersion term, so can put a state that dispersion binds, as it does a large adsorbed molecule, far too high. The methods' agreement is therefore also counted without it."], "members": [{"member": "0", "note": "Its own record lists a doubt.", "r²SCAN+rVV10": 5.36, "rev-vdW-DF2": 5.47, "RPBE": 4.41}, {"member": "1", "note": "Its own record lists a doubt. It counts from a form of the surface 0.12 eV below the prepared one.", "r²SCAN+rVV10": 5.57, "rev-vdW-DF2": 5.18, "RPBE": 3.85}], "agreement": {"margin": 0.03, "all methods but RPBE": {"on_each_member's_sign": {"agree": 2, "disagree": 0}, "on_each_pair's_order": {"agree": 0, "disagree": 1}}, "all methods": {"on_each_member's_sign": {"agree": 2, "disagree": 0}, "on_each_pair's_order": {"agree": 0, "disagree": 1}}, "rev-vdW-DF2 against r²SCAN+rVV10": {"on_each_member's_sign": {"agree": 2, "disagree": 0}, "on_each_pair's_order": {"agree": 0, "disagree": 1}, "mean_difference": -0.14, "mean_absolute_difference_as_percent_of_the_mean_size": 4.6, "mean_absolute_difference_in_changes_between_members_as_percent_of_their_mean_size": 238.1}, "RPBE against r²SCAN+rVV10": {"on_each_member's_sign": {"agree": 2, "disagree": 0}, "on_each_pair's_order": {"agree": 0, "disagree": 1}, "mean_difference": -1.34, "mean_absolute_difference_as_percent_of_the_mean_size": 24.4, "mean_absolute_difference_in_changes_between_members_as_percent_of_their_mean_size": 366.7}}}]}